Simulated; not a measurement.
{"material": "amorphous Hf₉₁Al₉ oxide", "family": "amorphous high-κ oxides", "design": {"base": "Hf", "second": "Al", "second_percent": 9, "third": null, "third_percent": 0, "fourth": null, "fourth_percent": 0, "nitrogen": 0}, "nominal_atomic_percent": {"Al": 3.05, "Hf": 30.8, "O": 66.16}, "method": "One cell of this glass, which learned potentials quenched from the melt and DFT then relaxed. One cell's values scatter about the glass's. Springs kept the hot anions from pairing. So fast a quench leaves more disorder than a real glass has, and the composition may really crystallise or unmix. VASP then calculated the cells in r²SCAN+rVV10 at one k-point, without spin. A cell counts as relaxed if no force is over 0.15 eV/Å. A learned potential proposes how the ions follow a strain or a field, and directions in which it slides are pinned. That can leave one cell's modulus a fifth too high. The moduli are Voigt's averages, an upper bound. Neighbours are counted within 1.32 times the cation's usual distance to its three nearest anions, and their means are over the cations. The mean bond length averages each kind of bond's median. The formation energy is from the elements' crystals and molecules, whose runs had their own cutoff and k-meshes, with no correction. The electrons' responses are plain r²SCAN's. The spectrum is of independent electrons on a finer mesh, with the empty bands raised by HSE06's shift. Tauc's line is fitted where α is 30,000 to 200,000 per cm, and no gap is given where it ends well below the cells' lowest transitions. The index is at 633 nm, from ε∞ in a finite field, with that spectrum's dispersion.", "check_against_measurements": {"summary": "Against measurements on dense films and bulk glasses of oxides and oxynitrides, this method's mean error, and its root-mean-square error in a change, were: density 1% low and 5% (45 cases); Young's modulus 18% low and 21% (29 cases); index 1% high and 3% (34 cases); dielectric constant κ 3% low and 37% (76 cases); Tauc gap 13% low and 23% (31 cases, and 1 with no value). Over amorphous materials of all sorts, they were 1% high and 2% for 50 bond lengths, and 1% high and 13% for 53 coordination numbers. No formation energy or thermal conductivity was compared.", "properties": {"density": {"bar": "met", "least_change_taken_as_resolved": "12%"}, "Young's modulus": {"bar": "missed, with an error in a change of 21% (23% among films), against a bar of 11% and 64% for predicting no change", "least_change_taken_as_resolved": "26%"}, "refractive index": {"bar": "missed, with an error in a change of 4.1% among films, against a bar of 3.5% and 19% for predicting no change", "least_change_taken_as_resolved": "7%"}, "dielectric constant κ": {"bar": "missed, with an error in a change of 37% (45% among films), against a bar of 15% and 90% for predicting no change", "least_change_taken_as_resolved": "57%"}, "Tauc gap": {"bar": "missed, with an error in a change of 23%, against a bar of 9% and 39% for predicting no change", "least_change_taken_as_resolved": "26%"}, "mean bond length": {"bar": "missed, with an error in a change of 2.7% among films, against a bar of 2% and 22% for predicting no change", "least_change_taken_as_resolved": "4%"}, "mean coordination number": {"bar": "missed, with an error in a change of 13% (15% among films), against a bar of 10% and 69% for predicting no change", "least_change_taken_as_resolved": "17%"}}}, "atoms_in_the_cell": {"Al": 2, "Hf": 31, "O": 65}, "density_g_per_cm3": 8.808, "youngs_modulus_gpa": 132.194, "mean_coordination": 6.03, "mean_bond_length_angstrom": 2.075, "formation_energy_ev_per_atom": -3.682, "bulk_modulus_gpa": 109.068, "shear_modulus_gpa": 50.923, "failures": [], "structure_from_the_learned_potential": {"cubic_cell_side_angstrom": 10.809, "positions_angstrom": {"Al": [[5.688, 8.29, 7.436], [5.999, 3.076, 2.75]], "Hf": [[9.323, 9.218, 7.999], [3.891, 6.097, 9.596], [7.458, 8.351, 2.686], [1.854, 10.501, 5.851], [3.51, 7.301, 1.529], [6.677, 8.757, 10.092], [4.111, 0.006, 9.246], [0.657, 3.354, 6.287], [3.701, 5.443, 6.533], [8.995, 3.14, 0.842], [9.6, 0.178, 10.509], [4.353, 2.247, 7.128], [2.22, 0.385, 1.193], [8.121, 1.547, 7.289], [6.338, 5.563, 0.693], [0.926, 3.549, 9.982], [5.949, 0.294, 4.964], [9.306, 10.44, 4.448], [1.003, 7.181, 7.152], [3.995, 3.128, 0.268], [0.524, 5.165, 3.015], [9.318, 6.557, 10.401], [0.486, 8.492, 2.663], [1.016, 8.736, 10.307], [8.682, 2.744, 4.289], [6.504, 5.34, 4.564], [6.215, 0.725, 1.041], [2.877, 2.453, 4.026], [6.856, 4.938, 8.145], [9.367, 6.271, 5.342], [4.019, 8.081, 4.664]], "O": [[9.763, 1.286, 3.533], [4.114, 3.149, 2.628], [5.375, 8.937, 5.845], [4.307, 2.131, 9.182], [8.169, 1.166, 0.735], [9.636, 4.554, 4.164], [2.49, 10.163, 10.149], [2.518, 6.117, 8.046], [3.296, 0.442, 7.4], [7.72, 3.2, 8.296], [1.383, 1.606, 5.537], [0.024, 10.103, 9.142], [0.474, 9.695, 4.385], [2.356, 9.05, 1.834], [1.471, 9.075, 7.152], [7.742, 7.068, 1.081], [5.995, 1.139, 3.058], [7.707, 5.47, 6.282], [0.197, 5.425, 6.345], [4.324, 1.594, 5.14], [2.565, 7.029, 5.658], [5.144, 6.57, 7.724], [4.936, 7.874, 2.883], [2.818, 4.366, 9.882], [10.562, 6.919, 3.777], [10.499, 5.062, 9.869], [7.784, 1.109, 5.216], [10.708, 7.562, 8.945], [1.998, 6.599, 2.621], [4.752, 6.069, 4.942], [0.313, 10.222, 0.955], [10.677, 4.065, 1.524], [9.487, 10.54, 6.475], [5.275, 4.124, 7.014], [7.753, 6.855, 4.083], [5.319, 7.312, 10.809], [7.935, 3.09, 2.476], [7.284, 8.789, 7.97], [6.075, 1.08, 6.971], [2.097, 2.325, 0.48], [2.908, 3.618, 6.266], [6.62, 3.367, 4.533], [10.322, 2.075, 10.459], [8.129, 4.734, 0.14], [2.179, 0.975, 3.025], [8.727, 8.95, 10.177], [9.304, 9.105, 2.77], [2.613, 7.4, 10.469], [5.956, 2.855, 0.882], [7.685, 6.522, 9.186], [9.543, 2.714, 6.232], [5.523, 4.76, 9.739], [6.61, 9.535, 1.291], [3.248, 9.854, 4.651], [0.944, 2.969, 8.142], [4.791, 8.949, 8.777], [4.169, 0.828, 0.659], [6.081, 10.71, 9.958], [6.19, 4.994, 2.6], [9.839, 7.817, 6.501], [1.478, 3.934, 4.172], [10.754, 7.538, 0.859], [7.287, 9.717, 4.191], [8.564, 0.359, 8.769], [4.122, 5.386, 0.918]]}}, "structure_relaxed_by_dft": {"cubic_cell_side_angstrom": 10.77, "positions_angstrom": {"Al": [[5.684, 8.249, 7.402], [5.989, 3.06, 2.739]], "Hf": [[9.314, 9.194, 7.966], [3.874, 6.094, 9.548], [7.382, 8.304, 2.697], [1.852, 10.483, 5.841], [3.519, 7.282, 1.524], [6.665, 8.7, 10.057], [4.106, 0.002, 9.205], [0.639, 3.353, 6.257], [3.677, 5.439, 6.495], [8.957, 3.135, 0.799], [9.566, 0.167, 10.493], [4.342, 2.261, 7.105], [2.217, 0.391, 1.188], [8.097, 1.513, 7.255], [6.305, 5.525, 0.706], [0.921, 3.541, 9.938], [5.899, 0.289, 4.95], [9.257, 10.383, 4.427], [0.991, 7.16, 7.117], [3.979, 3.141, 0.276], [0.523, 5.155, 2.996], [9.276, 6.551, 10.376], [0.482, 8.47, 2.667], [1.016, 8.696, 10.267], [8.652, 2.714, 4.263], [6.462, 5.296, 4.586], [6.193, 0.719, 1.018], [2.86, 2.454, 4.01], [6.839, 4.916, 8.139], [9.323, 6.243, 5.32], [3.982, 8.053, 4.616]], "O": [[9.729, 1.258, 3.493], [4.104, 3.119, 2.596], [5.35, 8.86, 5.81], [4.293, 2.125, 9.144], [8.141, 1.172, 0.736], [9.634, 4.519, 4.163], [2.495, 10.11, 10.118], [2.505, 6.121, 8.014], [3.287, 0.437, 7.359], [7.689, 3.169, 8.274], [1.373, 1.613, 5.504], [0.035, 10.074, 9.124], [0.479, 9.657, 4.376], [2.378, 9.023, 1.864], [1.424, 9.066, 7.146], [7.71, 7.039, 1.09], [5.986, 1.129, 3.039], [7.682, 5.446, 6.288], [0.19, 5.41, 6.333], [4.314, 1.621, 5.119], [2.533, 7.023, 5.634], [5.125, 6.534, 7.687], [4.982, 7.866, 2.863], [2.8, 4.364, 9.836], [10.516, 6.893, 3.762], [10.431, 5.034, 9.8], [7.758, 1.081, 5.185], [10.656, 7.534, 8.909], [2.025, 6.579, 2.648], [4.704, 6.053, 4.891], [0.323, 10.163, 0.964], [10.641, 4.063, 1.49], [9.474, 10.532, 6.455], [5.277, 4.124, 6.958], [7.71, 6.801, 4.076], [5.286, 7.281, 0.03], [7.923, 3.112, 2.453], [7.272, 8.783, 7.922], [6.048, 1.059, 6.942], [2.084, 2.327, 0.479], [2.894, 3.608, 6.266], [6.602, 3.323, 4.523], [10.295, 2.052, 10.417], [8.085, 4.731, 0.105], [2.159, 0.971, 3.019], [8.712, 8.897, 10.149], [9.252, 9.055, 2.763], [2.602, 7.37, 10.454], [5.953, 2.869, 0.866], [7.594, 6.553, 9.183], [9.493, 2.701, 6.211], [5.486, 4.741, 9.706], [6.599, 9.504, 1.27], [3.288, 9.867, 4.658], [0.947, 2.932, 8.105], [4.772, 8.882, 8.751], [4.157, 0.824, 0.647], [6.069, 10.668, 9.901], [6.159, 4.971, 2.619], [9.796, 7.805, 6.451], [1.494, 3.955, 4.17], [10.718, 7.487, 0.864], [7.24, 9.667, 4.189], [8.543, 0.344, 8.75], [4.1, 5.348, 0.926]]}}, "run_times": ["melt and quench on the learned potential PET-MAD-S 1.6 (with VASP's single points, to correct its pressure), 2 runs (98 to 103 atoms): 5,859 to 6,130 s each on 4 vCPUs (AMD EPYC).", "r²SCAN+rVV10 relaxation in VASP, 6 runs (98 to 103 atoms): 301 to 1,627 s each on 16 vCPUs (AMD EPYC, Intel Xeon).", "r²SCAN response to a field in VASP, 4 runs (98 to 103 atoms): 829 to 1,799 s each on 16 vCPUs (AMD EPYC, Intel Xeon).", "r²SCAN+rVV10 force constants in VASP, 4 runs (98 to 103 atoms): 708 to 1,133 s each on 16 vCPUs (AMD EPYC).", "r²SCAN+rVV10 elastic constants in VASP, 6 runs (98 to 103 atoms): 741 to 1,179 s each on 16 vCPUs (AMD EPYC, Intel Xeon).", "HSE06 levels in VASP, 4 runs (98 to 103 atoms): 182 to 392 s each on 16 vCPUs (AMD EPYC, Intel Xeon).", "r²SCAN optical spectrum in VASP, 4 runs (98 to 103 atoms): 512 to 831 s each on 16 vCPUs (AMD EPYC).", "melt and quench on the learned potential PET-MAD-S 1.6, 4 runs (98 to 100 atoms): 3,828 to 9,677 s each on 4 vCPUs (AMD EPYC, Intel Xeon)."]}